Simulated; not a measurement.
{"formula": "C14H9BrOS", "space_group": "P2_1", "property": "Bader charges", "method": {"name": "r²SCAN+rVV10, with Bader's analysis of the density", "program": "our DFT code", "known_error": "In our tests on over 100 crystals, our DFT code's and VASP's mean charges of an element differed by 0.01 e in the median, and by about 0.3 e at most, in perchlorates, where our DFT code's match a calculation with all the electrons."}, "notes": ["Sites are numbered by element in the order of the structure's list, and are given only where an element's atoms differ by 0.05 e or more.", "A Bader charge is not an oxidation state: in a salt it's usually smaller, and in an alloy it also counts how the atoms share the space.", "Our own script averages the atoms' charges, and gives any maximum of the density on a bond between two like atoms of a non-metal or metalloid to those atoms.", "The remaining notes are on the crystal's structure and ground state.", "In a crystal of molecules, the gap in r²SCAN+rVV10 was typically 35 to 45% narrower than by G₀W₀ in our tests."], "structure": {"cell": {"a": 5.933, "b": 4.92, "c": 18.597, "beta": 91.83}, "sites": [["C", "2a", 0.0137, 0, 0.3177], ["C", "2a", 0.0303, 0.8043, 0.583], ["C", "2a", 0.0609, 0.2752, 0.8067], ["C", "2a", 0.0996, 0.1159, 0.381], ["C", "2a", 0.1518, 0.7792, 0.9462], ["C", "2a", 0.1538, 0.6099, 0.8867], ["C", "2a", 0.2006, 0.568, 0.7098], ["C", "2a", 0.2419, 0.8731, 0.6114], ["C", "2a", 0.2704, 0.4217, 0.7781], ["C", "2a", 0.3298, 0.758, 0.6744], ["C", "2a", 0.33, 0.6117, 0.839], ["C", "2a", 0.3336, 0.9567, 0.9562], ["C", "2a", 0.4892, 0.4626, 0.0912], ["C", "2a", 0.4895, 0.2868, 0.1501], ["H", "2a", 0.0352, 0.3981, 0.466], ["H", "2a", 0.0148, 0.775, 0.9833], ["H", "2a", 0.0946, 0.0694, 0.8257], ["H", "2a", 0.2661, 0.0641, 0.4023], ["H", "2a", 0.3388, 0.0908, 1.0025], ["H", "2a", 0.3499, 0.285, 0.1864], ["H", "2a", 0.3504, 0.6027, 0.0819], ["H", "2a", 0.4047, 0.2761, 0.7679], ["H", "2a", 0.4962, 0.8143, 0.6951], ["O", "2a", 0.0137, 0.9305, 0.1319], ["S", "2a", 0.1523, 0.7585, 0.2653], ["Br", "2a", 0.4147, 0.136, 0.5623]], "relaxed_in": "r²SCAN+rVV10", "starting_structure": "a measured one from the Crystallography Open Database"}, "values": {"mean_charges_e": {"C": 0.03, "H": 0.08, "O": -1.11, "S": 0.09, "Br": -0.1}, "charges_of_unlike_sites_e": {"C1": -0.19, "C2": 0.02, "C3": 0.35, "C4": 0.0, "C5": -0.01, "C6": 0.45, "C7": 0.0, "C8": -0.11, "C9": 0.04, "C10": 0.01, "C11": -0.02, "C12": -0.04, "C13": -0.04, "C14": -0.03}, "mean_basin_volumes_Å3": {"C": 10.1, "H": 6.1, "O": 14.6, "S": 25.9, "Br": 34.1}}, "ground_state": {"method": "r²SCAN+rVV10", "program": "our DFT code", "energy_above_hull_meV_per_atom": 211, "magnetic_order": "none"}, "run_times": {"this_property": ["Our DFT code, r²SCAN+rVV10 single point with Bader charges (52 atoms, 84 k-points): 67 s on 16 vCPUs (Intel Xeon)."]}}